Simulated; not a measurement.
{"formula": "BaLa2MgRu", "space_group": "P4/mmm", "property": "electric field gradients and quadrupole couplings", "method": {"name": "r²SCAN", "program": "dft", "known_error": "In our tests on 74 crystals, 83 quadrupole couplings of various elements lay typically 10% from the measured ones, and within 25% four times in five, though small ones can be far off."}, "notes": ["The gradients are for atoms at rest. Vzz is the tensor's principal value of largest size. A coupling is the size of eQVzz/h, for the isotope's tabulated quadrupole moment Q (Stone, IAEA, INDC(NDS)-0833, 2021)."], "caution": "Some of these results are doubtful; see the notes after them.", "values": {"sites": {"Ba": {"Vzz_1e21_V_per_m2": 4.94, "asymmetry": 0.0, "isotope": "137Ba", "quadrupole_coupling_size_MHz": 28.2, "highest_NQR_line_MHz": 14.1}, "La": {"Vzz_1e21_V_per_m2": -4.3, "asymmetry": 0.21, "Vzz_axis": "along c", "isotope": "139La", "quadrupole_coupling_size_MHz": 21.4, "highest_NQR_line_MHz": 4.57}, "Mg": {"Vzz_1e21_V_per_m2": -3.24, "asymmetry": 0.0, "isotope": "25Mg", "quadrupole_coupling_size_MHz": 15.6, "highest_NQR_line_MHz": 4.67}, "Ru": {"Vzz_1e21_V_per_m2": -16.7, "asymmetry": 0.0, "isotope": "101Ru", "quadrupole_coupling_size_MHz": 186, "highest_NQR_line_MHz": 55.8}}}, "structure": {"cell": {"a": 5.46, "c": 5.666}, "sites": [["Ba", "1a", 0, 0, 0], ["La", "2e", 0, 0.5, 0.5], ["Mg", "1c", 0.5, 0.5, 0], ["Ru", "1d", 0.5, 0.5, 0.5]], "relaxed_in": "r²SCAN", "starting_structure": "a calculated one from the Alexandria database"}, "ground_state": {"method": "r²SCAN", "program": "dft", "energy_above_hull_meV_per_atom": 65, "magnetic_order": "none"}, "notes_on_the_results": {"notes": ["At Ba, Mg and Ru, a coarser mesh of k-points may change the gradient by up to a quarter, or by 0.04 × 10²¹ V/m² where it is small."]}, "run_times": {"this_property": ["r²SCAN single point with electric field gradients, 2 runs (5 atoms): 21 s (1,134 k-points) and 41 s (2,304 k-points) on 4 vCPUs (AMD EPYC)."]}}